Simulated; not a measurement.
{"formula": "V2O3(OH)2", "space_group": "C2/m", "property": "surface energy and band edges", "of": {"face": "(2 0 -1)", "termination": "H, with O (out of VO) at 0.87 Å, V (out of VO) at 1.72 Å, O at 2.33 Å and O at 3.25 Å beneath it as cut"}, "method": {"name": "r²SCAN+U+rVV10 (U = 1 eV on V) on a slab", "program": "dft"}, "notes": ["The cut isn't flat, but goes round some atoms.", "The cut breaks 9.0 V–O (1.95 Å) bonds per nm², besides 9.0 O–H (1.60 Å) contacts, for the two new faces together.", "In the slab, the orbitals that have a U started from the crystal's own filling. The free atoms were slightly shaken. The outer ions' other fillings weren't searched, and one may lie lower.", "The slab is bare and stoichiometric. A learned potential (PET-OMat) chose its cut and starting positions, from which r²SCAN+U+rVV10 relaxed it.", "The remaining notes are on the crystal's structure and ground state.", "r²SCAN+U+rVV10 can choose the wrong magnetic order, or give one to a crystal that really has none.", "A U can give moments to a compound with one d electron that really has none, as it does the metal SrVO₃, and VO₂, whose ions really pair."], "caution": "Some of these results are doubtful; see the notes after them.", "structure": {"cell": {"a": 11.591, "b": 2.995, "c": 4.919, "beta": 92.39}, "sites": [["V", "4i", 0.1441, 0, 0.8905], ["O", "2a", 0, 0, 0], ["O", "4i", 0.3116, 0, 0.8629], ["O", "4i", 0.3698, 0, 0.3604], ["H", "4i", 0.3558, 0, 0.5601]], "relaxed_in": "r²SCAN+U+rVV10 (U = 1 eV on V)", "starting_structure": "a calculated one from the Materials Project", "slab": {"atoms": 27, "thickness_A": 11.5, "surface_cell": {"a": 2.99, "b": 7.59, "gamma": 78.6}}}, "values": {"surface_energy_J_per_m2": null, "ionisation_energy_eV": null, "electron_affinity_eV": null}, "ground_state": {"method": "r²SCAN+U+rVV10", "program": "dft", "energy_above_hull_meV_per_atom": 46, "magnetic_order": "ferromagnetic", "kind_of_order_is_decided_in_this_method": false}, "notes_on_the_results": {"notes": ["More than 3.5 Å below the face, neighbouring atoms move 0.5 Å against each other as the slab relaxes, so it may no longer be a piece of this crystal. So its figures are unreliable, and none is given as a value.", "The remaining notes are on the crystal's structure and ground state.", "The magnetic order is undecided, since the lowest states are too close to rank with confidence.", "The gap depends on the order: in r²SCAN+U+rVV10 and on the same k-points, another state, with opposed spins and no net moment, has a gap that is 0.11 eV wider."], "on_the_method": {"known_error": "None applies, since it gives no value."}}, "run_times": {"this_property": ["The learned potential PET-OMat, first guess at the structure, which DFT may not use (9 atoms): 12 s on 4 vCPUs (AMD EPYC).", "The learned potential PET-OMat, screening and relaxations of candidate slabs, 3 runs (at most 96 atoms): from 89 s (1 face) to 9.2 min (14 faces) on 16 vCPUs (AMD EPYC), summing to 13 min.", "r²SCAN+U+rVV10 relaxation in a fixed cell, 11 runs (spin-polarised): from 20 s (9 atoms, 350 k-points, 6 steps) to 7.0 min (54 atoms, 12 k-points, cell with vacuum, 23 steps) on 16 vCPUs (AMD EPYC), summing to 23 min.", "r²SCAN+U+rVV10 single point, 13 runs (spin-polarised): from 10 s (9 atoms, 360 k-points) to 2.4 min (90 atoms, 20 k-points, cell with vacuum) on 16 vCPUs (AMD EPYC), summing to 8.7 min.", "r²SCAN+U+rVV10 single point with band energies, 4 runs (spin-polarised): from 8 s (9 atoms, 270 k-points, bands at 1 k-point) to 4.6 min (90 atoms, 20 k-points, bands at 29 k-points, cell with vacuum) on 16 vCPUs (AMD EPYC), summing to 8.2 min.", "r²SCAN+U+rVV10 single point with band energies (9 atoms, 135 k-points, bands at 1 k-point, spin-polarised): 10 s on 4 vCPUs (AMD EPYC).", "HSE06 single point with band energies (9 atoms, 135 k-points, bands at 9 k-points, spin-polarised): 43 s on 16 vCPUs (AMD EPYC).", "HSE06 single point, 2 runs (spin-polarised, cell with vacuum): 19 min (27 atoms, 18 k-points) and 2.0 h (54 atoms, 9 k-points) on 16 vCPUs (AMD EPYC).", "Together these used 51 vCPU-hours.", "These runs were for 4 cuts of its faces together."]}}